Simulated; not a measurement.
{"formula": "ThFe2Si2", "space_group": "I4/mmm", "property": "orbital make-up of the electronic states", "method": {"name": "r²SCAN, with Löwdin's projections of the states", "program": "our DFT code", "known_error": "In our tests on 61 crystals, our DFT code and VASP agreed within 0.05 eV on a centre and 1 point on a share nine times in ten, but another choice of orbitals often changes a share by 10 to 60% of itself, and typically moves a centre by 0.1 eV, or by 0.3 for an early metal's d and 0.7 for a metal's p."}, "notes": ["Our DFT code projects the states on free atoms' orbitals, made orthogonal by Löwdin's method, and our own script averages over energy, so counts and shares are approximate.", "A shell's centre is the mean energy of the middle 80% of its filled states, over all its element's atoms, and its marks are the means around their 10% and 90% points. Its count includes its share of the bonds, so a formally empty shell has one too.", "Energies are from the Fermi level, and states are counted down to −12 eV, or −17 for Th 6d and Si 3p. A shell may have gaps between its marks, so its centre is a mean and needn't be a level. Weight in a distant band can pull a mark far out, and the centre too.", "Densities of states are of both spins, and are converged to about 5%, except beside narrow peaks and in dips. Those at the Fermi level are averaged over about 0.1 eV, so beside a steep edge they take in its tail.", "The rest of the states lies in shells that aren't named, such as most elements' outer s, or in no orbital, as between the atoms. Most metals' empty p shells aren't projected on, so their neighbours' counts and shares take in part of that weight.", "The d shell of Th is wide enough to take in part of the neighbours' states, so its weight in the filled states and at the Fermi level can be too high.", "The f shell of Th is empty in the free atom, so its count is mixed in from other states, and its weight in the filled states and at the Fermi level depends much on the projection.", "These states are calculated without spin–orbit coupling, which would split Th 5f and Th 6d.", "The remaining notes are on the crystal's structure and ground state.", "r²SCAN can give a metal moments that are too large, or that the real one lacks, and can choose the wrong order."], "caution": "The crystal's structure or ground state is in some doubt; see the notes after the results.", "structure": {"cell": {"a": 4.056, "c": 9.99}, "sites": [["Th", "2a", 0, 0, 0], ["Fe", "4d", 0, 0.5, 0.25], ["Si", "4e", 0, 0, 0.3723]], "relaxed_in": "r²SCAN", "starting_structure": "a calculated one from the Materials Project"}, "values": {"filled_shells": {"Th 6d": {"electrons_per_atom": 3.0, "centre_eV": -3.02, "lower_mark_eV": -8.0, "upper_mark_eV": -0.7}, "Th 5f": {"electrons_per_atom": 0.5, "centre_eV": -2.03, "lower_mark_eV": -5.4, "upper_mark_eV": -0.4}, "Fe 3d": {"electrons_per_atom": 6.8, "centre_eV": -2.52, "lower_mark_eV": -4.3, "upper_mark_eV": -0.7}, "Si 3p": {"electrons_per_atom": 3.0, "centre_eV": -3.4, "lower_mark_eV": -6.0, "upper_mark_eV": -1.2}}, "states_at_the_fermi_level_per_eV_per_atom": 0.48, "mean_states_per_eV_per_atom_in_ranges_from_the_fermi_level": {"−1.5 to 0 eV": 0.81, "−0.3 to 0 eV": 0.38, "0 to 0.3 eV": 0.6, "0 to 1.5 eV": 0.72}, "shares_at_the_fermi_level_percent": {"Fe 3d": 57, "Th 6d": 17, "Th 5f": 8, "Si 3p": 8, "the rest": 10}, "states_at_the_fermi_level_per_eV_per_atom_of_its_element": {"Th 6d": 0.41, "Th 5f": 0.19, "Fe 3d": 0.69, "Si 3p": 0.093}}, "ground_state": {"method": "r²SCAN", "program": "our DFT code", "energy_above_hull_meV_per_atom": 0, "magnetic_order": "antiferromagnetic"}, "notes_on_the_results": {"notes": ["Within 1.5 eV of the Fermi level the density of states, per eV and atom and averaged over about 0.1 eV, is highest (1.24) at −0.90 eV. It stays above half of that from −2.38 to −0.43 eV, which reaches beyond those 1.5 eV. Within 1.5 eV of the Fermi level it is lowest (0.35) at −0.15 eV.", "The remaining notes are on the crystal's structure and ground state.", "In its magnetic order, a distortion strains the crystal by up to 1.4%, which is averaged out in the structure that is given."]}, "run_times": {"this_property": ["Our DFT code, r²SCAN single point with density of states (10 atoms, 7×7×7 k-mesh, 2,028-point k-mesh for the density of states, spin-polarised): 56 s on 16 vCPUs (AMD EPYC)."]}}